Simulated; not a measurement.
{"formula": "Mg2NbIr2", "space_group": "Cmmm", "property": "Bader charges", "method": {"name": "r²SCAN, with Bader's analysis of the density", "program": "our DFT code", "known_error": "In our tests on over 100 crystals, our DFT code's and VASP's mean charges of an element differed by 0.01 e in the median, and by about 0.3 e at most, in perchlorates, where our DFT code's match a calculation with all the electrons."}, "notes": ["A Bader charge is not an oxidation state: in a salt it's usually smaller, and in an alloy it also counts how the atoms share the space.", "Our own script averages the atoms' charges, and gives any maximum of the density on a bond between two like atoms of a non-metal or metalloid to those atoms.", "Electrons between the atoms, as in an electride, count as an atom's unless the density has a maximum there.", "The values leave out spin–orbit coupling."], "values": {"mean_charges_e": {"Mg": 1.3, "Nb": 1.45, "Ir": -2.02}, "mean_basin_volumes_Å3": {"Mg": 10.1, "Nb": 11.9, "Ir": 28.0}}, "structure": {"cell": {"a": 3.013, "b": 19.56, "c": 2.989}, "sites": [["Mg", "4i", 0, 0.1748, 0], ["Nb", "2a", 0, 0, 0], ["Ir", "4j", 0, 0.4124, 0.5]], "relaxed_in": "r²SCAN", "starting_structure": "a calculated one from the Alexandria database"}, "ground_state": {"method": "r²SCAN", "program": "our DFT code", "energy_above_hull_meV_per_atom": 66, "magnetic_order": "none"}, "run_times": {"this_property": ["Our DFT code, r²SCAN single point with Bader charges (5 atoms, 1,040 k-points): 17 s on 4 vCPUs (AMD EPYC)."]}}